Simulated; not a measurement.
{"series": "Au adatoms on Ti(0001), under strain", "what_changes": "the biaxial strain", "about": "These values are gathered from the members' own records, and the series may have further members that aren't given here. A pair of members is compared in the methods that have both. The methods disagree on it if two put it in opposite orders, each by more than any stated margin, and it's otherwise too close to tell if one is within that margin. Signs are counted likewise. A percentage is null where the mean size is within the margin. Agreement between methods doesn't show that they're right.", "quantities": [{"quantity": "barrier for hopping, in the easiest direction, in eV", "methods_and_checks": [{"for": ["3% of biaxial compression", "1.5% of biaxial compression", "1.5% of biaxial tension", "3% of biaxial tension"], "about": "Plane-wave PAW in the DFT code. Sites and paths were searched on a learned potential that was corrected to each member's first method, and were converged in every semilocal one, while any hybrid's values are single points. A barrier for hopping is the highest saddle on the lowest route that was found from the adatom's lowest site to a copy of it, less that site's energy. On flat faces, mostly of metals, r²SCAN+rVV10's barriers have a median error of 26% against 87 measurements, which misses our mark of 20%. No strained, capped, alloyed or partly covered metal was among them."}, {"for": ["no strain"], "about": "Plane-wave PAW in the DFT code. Sites and paths were searched on a learned potential that was corrected to each member's first method, and were converged in every semilocal one, while any hybrid's values are single points. A barrier for hopping is the highest saddle on the lowest route that was found from the adatom's lowest site to a copy of it, less that site's energy. On flat faces, mostly of metals, r²SCAN+rVV10's barriers have a median error of 26% against 87 measurements, which misses our mark of 20%."}], "members": [{"member": "3% of biaxial compression", "note": "Its own record lists a doubt.", "PBEsol": 0.092, "r²SCAN+rVV10": 0.05}, {"member": "1.5% of biaxial compression", "note": "Its own record lists a doubt.", "PBEsol": 0.1, "r²SCAN+rVV10": 0.075, "RPBE": 0.084}, {"member": "no strain", "note": "Its own record lists a doubt.", "PBEsol": 0.108, "r²SCAN+rVV10": 0.097, "RPBE": 0.097}, {"member": "1.5% of biaxial tension", "PBEsol": 0.111, "r²SCAN+rVV10": 0.114, "RPBE": 0.108}, {"member": "3% of biaxial tension", "PBEsol": 0.119, "r²SCAN+rVV10": 0.126, "RPBE": 0.111}]}, {"quantity": "adsorption energy, in eV", "methods_and_checks": ["Plane-wave PAW in the DFT code. Sites and paths were searched on a learned potential that was corrected to each member's first method, and were converged in every semilocal one, while any hybrid's values are single points. An adsorption energy is from the clean slab and the free atom, and is negative where the atom binds. Against 26 measured adsorption energies of metal atoms, nearly all on metals, r²SCAN+rVV10's median error is 26% (0.53 eV; always guessing the measured median gives 15%), and it binds too strongly in 21. That misses our mark of 10%."], "members": [{"member": "3% of biaxial compression", "note": "Its own record lists a doubt.", "PBEsol": -4.74, "r²SCAN+rVV10": -4.445, "RPBE": -3.651}, {"member": "1.5% of biaxial compression", "note": "Its own record lists a doubt.", "PBEsol": -4.708, "r²SCAN+rVV10": -4.431, "RPBE": -3.645}, {"member": "no strain", "note": "Its own record lists a doubt.", "PBEsol": -4.695, "r²SCAN+rVV10": -4.433, "RPBE": -3.646}, {"member": "1.5% of biaxial tension", "PBEsol": -4.688, "r²SCAN+rVV10": -4.436, "RPBE": -3.641}, {"member": "3% of biaxial tension", "PBEsol": -4.682, "r²SCAN+rVV10": -4.445, "RPBE": -3.641}], "agreement": {"margin": 0.02, "all methods": {"on_each_member's_sign": {"agree": 5, "disagree": 0}, "on_each_pair's_order": {"agree": 0, "disagree": 0, "too_close_to_tell": 10}}, "r²SCAN+rVV10 against PBEsol": {"on_each_member's_sign": {"agree": 5, "disagree": 0}, "on_each_pair's_order": {"agree": 0, "disagree": 0, "too_close_to_tell": 10}, "mean_difference": 0.265, "mean_absolute_difference_as_percent_of_the_mean_size": 5.6, "mean_absolute_difference_in_changes_between_members_as_percent_of_their_mean_size": 103.7}, "RPBE against PBEsol": {"on_each_member's_sign": {"agree": 5, "disagree": 0}, "on_each_pair's_order": {"agree": 0, "disagree": 0, "too_close_to_tell": 10}, "mean_difference": 1.06, "mean_absolute_difference_as_percent_of_the_mean_size": 22.5, "mean_absolute_difference_in_changes_between_members_as_percent_of_their_mean_size": 82.4}}}]}